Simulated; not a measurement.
{"formula": "YPd6Zn", "space_group": "P4/mmm", "property": "Bader charges", "method": {"name": "r²SCAN, with Bader's analysis of the density", "program": "our DFT code", "known_error": "In our tests on over 100 crystals, our DFT code's and VASP's mean charges of an element differed by 0.01 e in the median, and by about 0.3 e at most, in perchlorates, where our DFT code's match a calculation with all the electrons."}, "notes": ["Sites are numbered by element in the order of the structure's list, and are given only where an element's atoms differ by 0.05 e or more.", "A Bader charge is not an oxidation state: in a salt it's usually smaller, and in an alloy it also counts how the atoms share the space.", "Our own script averages the atoms' charges, and gives any maximum of the density on a bond between two like atoms of a non-metal or metalloid to those atoms.", "Electrons between the atoms, as in an electride, count as an atom's unless the density has a maximum there."], "structure": {"cell": {"a": 4.029, "c": 7.834}, "sites": [["Y", "1a", 0, 0, 0], ["Pd", "1c", 0.5, 0.5, 0], ["Pd", "1d", 0.5, 0.5, 0.5], ["Pd", "4i", 0, 0.5, 0.2671], ["Zn", "1b", 0, 0, 0.5]], "relaxed_in": "r²SCAN", "starting_structure": "a calculated one from the Alexandria database"}, "values": {"mean_charges_e": {"Y": 1.74, "Pd": -0.38, "Zn": 0.56}, "charges_of_unlike_sites_e": {"Pd1": -0.58, "Pd2": -0.17, "Pd3": -0.39}, "mean_basin_volumes_Å3": {"Y": 13.0, "Pd": 17.1, "Zn": 11.5}}, "ground_state": {"method": "r²SCAN", "program": "our DFT code", "energy_above_hull_meV_per_atom": 38, "magnetic_order": "none"}, "run_times": {"this_property": ["Our DFT code, r²SCAN single point with Bader charges (8 atoms, 720 k-points): 24 s on 4 vCPUs (AMD EPYC)."]}}